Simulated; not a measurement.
{"formula": "Au2Zn8Sn", "space_group": "C2/m", "property": "relaxed structure and formation energy", "method": {"name": "r²SCAN", "program": "dft", "known_error": "On alloys and other crystals with few anions or none in our tests, it missed measured formation enthalpies by 0.05 eV per atom and volumes by 1.5% on average. Its competing phases and elements may have used any of our builds. Put on one zero, their energies agreed within 0.13 meV per atom in nine of ten, but about one magnetic run in fifty ended in another state."}, "notes": ["A learned potential took the relaxation's first steps, and DFT finished it. No distortion of lower symmetry was looked for, except any that an order of spins or orbitals brings, so the crystal may be unstable against one.", "The values with spin–orbit coupling rest on a further run, with no atom moved. All the others leave it out.", "The hull is built from a list of measured and predicted phases of these elements, in the same method. Most of those were relaxed by a learned potential and then loosely by DFT, which in a few left the potential's cell as it was.", "In our tests the cohesive energies of 22 transition metals missed by 0.4 eV per atom on average, and a compound carries its elements' errors in proportion.", "The states at the Fermi level are averaged over about 0.1 eV.", "A label such as Zn1 counts that element's sites, in the structure's order.", "The formation energy is relative to fcc Au, hcp Zn and grey Sn.", "Our list of phases has no other structure of this formula, so none was compared.", "r²SCAN puts grey tin, the reference for Sn, about 0.1 eV per atom too far below white tin, the metal (against the real difference in Mehl et al., arXiv:2010.07168). So a metal's formation energy can be about 0.1 eV too high for each Sn atom, as our fit to measured intermetallics also finds, with a wide scatter. That changes its energy above the hull only where elemental Sn is a competing phase."], "structure": {"cell": {"a": 11.431, "b": 5.422, "c": 6.086, "beta": 96.2}, "sites": [["Au", "4i", 0.2405, 0, 0.2182], ["Zn", "4i", 0.2829, 0, 0.81], ["Zn", "4i", 0.4749, 0, 0.1959], ["Zn", "8j", 0.1134, 0.2368, 0.4978], ["Sn", "2a", 0, 0, 0]], "relaxed_in": "r²SCAN", "before_relaxation": {"source": "a calculated one from the Alexandria database", "space_group": "C2/m", "cell": {"a": 11.669, "b": 5.689, "c": 5.951, "beta": 98.61}, "sites": [["Au", "4i", 0.2404, 0, 0.2223], ["Zn", "4i", 0.2896, 0, 0.808], ["Zn", "4i", 0.4716, 0, 0.1969], ["Zn", "8j", 0.1111, 0.2276, 0.5001], ["Sn", "2a", 0, 0, 0]]}}, "values": {"formation_energy_eV_per_atom": 0.005, "energy_above_hull_meV_per_atom": 136, "cohesive_energy_eV_per_atom": 1.98, "band_gap_eV": 0.0, "states_at_fermi_level_per_eV_per_atom": 0.33, "unenhanced_sommerfeld_coefficient_mJ_per_K2_per_mol_of_atoms": 0.78, "density_g_per_cm3": 9.17, "volume_Å3_per_atom": 17.04, "magnetic_order": "none", "formation_energy_with_spin_orbit_eV_per_atom": 0.0, "band_gap_with_spin_orbit_eV": 0.0, "states_at_fermi_level_with_spin_orbit_per_eV_per_atom": 0.34, "dimensions_of_bonding": 3, "is_polar": false, "nearest_neighbours_Å": {"Zn–Zn": 2.51, "Au–Zn": 2.58, "Au–Sn": 2.92}, "neighbours": {"Au": "8 Zn at 2.58 to 2.73 Å and 1 Sn at 2.92 Å", "Zn1": "3 Au (1 at 2.58 and 2 at 2.73 Å) and 6 Zn at 2.73 to 3.04 Å", "Zn2": "7 Zn at 2.51 to 3.04 Å, 1 Au at 2.70 Å and 2 Sn at 2.99 Å", "Zn3": "8 Zn at 2.57 to 3.12 Å, 2 Au at 2.68 Å and 1 Sn at 3.41 Å", "Sn": "2 Au at 2.92 Å and 8 Zn (4 at 2.99 and 4 at 3.41 Å)"}, "shortest_distances_of_other_pairs_Å": {"Au–Au": 3.82}, "lowest_mixture_of_other_formulas": [{"formula": "AuZn3", "space_group": "Pm-3n", "share_of_atoms": 0.727, "formation_energy_eV_per_atom": -0.18, "structure_is_from": "the Materials Project"}, {"formula": "Zn", "share_of_atoms": 0.182}, {"formula": "Sn", "share_of_atoms": 0.091}], "energy_above_that_mixture_meV_per_atom": 136}, "notes_on_the_results": {"notes": ["No lower state came from starting with parallel spins."]}, "run_times": {"relaxation_and_ground_state": ["The learned potential PET-MAD, first guess at the structure, which DFT may not use (11 atoms): 11 s on 4 vCPUs (AMD EPYC).", "r²SCAN single point, 2 runs (11 atoms): 10 s (192 k-points, light settings) and 16 s (50 k-points, spin-polarised) on 4 vCPUs (Intel Xeon).", "r²SCAN single point, 3 runs (11 atoms): from 6 s to 12 s (both of those: 192 k-points, spin-polarised, light settings) on 16 vCPUs, summing to 26 s.", "r²SCAN relaxation, 2 runs (11 atoms): 45 s (243 k-points, 9 steps) and 65 s (480 k-points, 10 steps) on 16 vCPUs (Intel Xeon).", "r²SCAN single point with band energies (11 atoms, 288 k-points, bands at 320 k-points): 13 s on 16 vCPUs (AMD EPYC).", "r²SCAN single point with density of states (11 atoms, 135 k-points, 1,080-point k-mesh for the density of states): 20 s on 16 vCPUs (Intel Xeon).", "r²SCAN+SOC single point with density of states (11 atoms, 135 k-points, 1,080-point k-mesh for the density of states): 75 s on 16 vCPUs (Intel Xeon).", "Together these used 68 vCPU-minutes."]}}